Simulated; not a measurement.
{"formula": "Y4GeAs2Se", "space_group": "P2/m", "property": "orbital make-up of the electronic states", "method": {"name": "r²SCAN, with Löwdin's projections of the states", "program": "our DFT code", "known_error": "In our tests on 61 crystals, our DFT code and VASP agreed within 0.05 eV on a centre and 1 point on a share nine times in ten, but another choice of orbitals often changes a share by 10 to 60% of itself, and typically moves a centre by 0.1 eV, or by 0.3 for an early metal's d and 0.7 for a metal's p."}, "notes": ["Our DFT code projects the states on free atoms' orbitals, made orthogonal by Löwdin's method, and our own script averages over energy, so counts and shares are approximate.", "A shell's centre is the mean energy of the middle 80% of its filled states, over all its element's atoms, and its marks are the means around their 10% and 90% points. Its count includes its share of the bonds, so a formally empty shell has one too.", "Energies are from the Fermi level, and states are counted down to −17 eV. A shell may have gaps between its marks, so its centre is a mean and needn't be a level. Weight in a distant band can pull a mark far out, and the centre too.", "Densities of states are of both spins, and are converged to about 5%, except beside narrow peaks and in dips. Those at the Fermi level are averaged over about 0.1 eV, so beside a steep edge they take in its tail.", "The rest of the states lies in shells that aren't named, such as most elements' outer s, or in no orbital, as between the atoms. Most metals' empty p shells aren't projected on, so their neighbours' counts and shares take in part of that weight.", "The d shell of Y is wide enough to take in part of the neighbours' states, so its weight in the filled states and at the Fermi level can be too high.", "These states are calculated without spin–orbit coupling, which would split Se 4p."], "values": {"filled_shells": {"Y 4d": {"electrons_per_atom": 1.9, "centre_eV": null, "lower_mark_eV": null, "upper_mark_eV": -0.8}, "Ge 4s": {"electrons_per_atom": 1.4, "centre_eV": -7.82, "lower_mark_eV": -8.0, "upper_mark_eV": -6.7}, "Ge 4p": {"electrons_per_atom": 3.2, "centre_eV": -1.3, "lower_mark_eV": -3.1, "upper_mark_eV": -0.5}, "As 4s": {"electrons_per_atom": 1.5, "centre_eV": -10.65, "lower_mark_eV": -11.0, "upper_mark_eV": -10.1}, "As 4p": {"electrons_per_atom": 4.0, "centre_eV": -2.54, "lower_mark_eV": -3.7, "upper_mark_eV": -1.5}, "Se 4p": {"electrons_per_atom": 4.7, "centre_eV": -4.19, "lower_mark_eV": -4.9, "upper_mark_eV": -2.7}}, "states_at_the_fermi_level_per_eV_per_atom": 0.12, "mean_states_per_eV_per_atom_in_ranges_from_the_fermi_level": {"−1.5 to 0 eV": 0.45, "−0.3 to 0 eV": 0.15, "0 to 0.3 eV": 0.12, "0 to 1.5 eV": 0.24}, "shares_at_the_fermi_level_percent": {"Y 4d": 55, "Ge 4p": 25, "As 4p": 15, "Se 4p": 2, "the rest": 3}, "states_at_the_fermi_level_per_eV_per_atom_of_its_element": {"Y 4d": 0.13, "Ge 4s": 0.001, "Ge 4p": 0.24, "As 4s": 0.001, "As 4p": 0.07, "Se 4p": 0.02}}, "structure": {"cell": {"a": 7.139, "b": 4.112, "c": 7.153, "beta": 109.23}, "sites": [["Y", "2m", 0.2556, 0, 0.7599], ["Y", "2n", 0.2512, 0.5, 0.2463], ["Ge", "1a", 0, 0, 0], ["As", "1e", 0.5, 0.5, 0], ["As", "1g", 0.5, 0, 0.5], ["Se", "1f", 0, 0.5, 0.5]], "relaxed_in": "r²SCAN", "starting_structure": "a calculated one from the Alexandria database"}, "ground_state": {"method": "r²SCAN", "program": "our DFT code", "energy_above_hull_meV_per_atom": 12, "magnetic_order": "none"}, "notes_on_the_results": {"notes": ["Part of Y 4d lies far down, among the s bands, which pull its lower mark down to −8.4 eV, and can pull its centre too, which comes out at −2.78 eV, so neither is given as a value.", "Within 1.5 eV of the Fermi level the density of states, per eV and atom and averaged over about 0.1 eV, is highest (0.74) at −0.95 eV. It stays above half of that from −1.53 to −0.63 eV, which reaches beyond those 1.5 eV. Within 1.5 eV of the Fermi level it is lowest (0.11) at +0.05 eV."]}, "run_times": {"this_property": ["Our DFT code, r²SCAN single point with density of states (8 atoms, 324 k-points, 1,600-point k-mesh for the density of states): 34 s on 16 vCPUs (AMD EPYC)."]}}